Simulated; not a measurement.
{"formula": "RuTe2", "space_group": "Pa-3", "property": "orbital make-up of the electronic states", "method": {"name": "r²SCAN, with Löwdin's projections of the states", "program": "our DFT code", "known_error": "In our tests on 61 crystals, our DFT code and VASP agreed within 0.05 eV on a centre and 1 point on a share nine times in ten, but another choice of orbitals often changes a share by 10 to 60% of itself, and typically moves a centre by 0.1 eV, or by 0.3 for an early metal's d and 0.7 for a metal's p."}, "notes": ["Our DFT code projects the states on free atoms' orbitals, made orthogonal by Löwdin's method, and our own script averages over energy, so counts and shares are approximate.", "A shell's centre is the mean energy of the middle 80% of its filled states, over all its element's atoms, and its marks are the means around their 10% and 90% points. Its count includes its share of the bonds, so a formally empty shell has one too.", "Energies are from the valence-band top, and states are counted down to −12 eV, or −17 for Te 5s and Te 5p. A shell may have gaps between its marks, so its centre is a mean and needn't be a level. Weight in a distant band can pull a mark far out, and the centre too.", "The shares of the highest filled and the lowest empty state are means over any states that are degenerate with them. Those within 0.3 eV can differ, since a flatter band nearby can outweigh that state.", "The rest of the states lies in shells that aren't named, such as most elements' outer s, or in no orbital, as between the atoms. Most metals' empty p shells aren't projected on, so their neighbours' counts and shares take in part of that weight.", "These states are calculated without spin–orbit coupling, which would split Te 5p.", "The remaining notes are on the crystal's structure and ground state.", "A real form can lie above another if it is made at high pressure or temperature. DFT can also misrank two forms, as r²SCAN puts rutile above anatase, and hcp Co above bcc."], "caution": "The crystal's structure or ground state is in some doubt; see the notes after the results.", "structure": {"cell": {"a": 6.442}, "sites": [["Ru", "4a", 0, 0, 0], ["Te", "8c", 0.3734, 0.3734, 0.3734]], "relaxed_in": "r²SCAN", "starting_structure": "a measured one from the Crystallography Open Database"}, "values": {"filled_shells": {"Ru 4d": {"electrons_per_atom": 7.5, "centre_eV": -1.49, "lower_mark_eV": -4.2, "upper_mark_eV": -0.2}, "Te 5s": {"electrons_per_atom": 1.8, "centre_eV": -11.36, "lower_mark_eV": -12.9, "upper_mark_eV": -7.7}, "Te 5p": {"electrons_per_atom": 4.0, "centre_eV": -3.28, "lower_mark_eV": -5.9, "upper_mark_eV": -0.7}}, "shares_within_0.3_eV_of_the_valence_band_top_percent": {"Ru 4d": 65, "Te 5p": 31, "Te 5s": 1, "the rest": 4}, "shares_within_0.3_eV_of_the_conduction_band_bottom_percent": {"Te 5p": 81, "Ru 4d": 11, "Te 5s": 2, "the rest": 7}, "shares_of_the_highest_filled_state_percent": {"Te 5p": 60, "Ru 4d": 34, "Te 5s": 1, "the rest": 5}, "shares_of_the_lowest_empty_state_percent": {"Te 5p": 93, "Te 5s": 1, "the rest": 6}}, "ground_state": {"method": "r²SCAN", "program": "our DFT code", "energy_above_hull_meV_per_atom": 11, "magnetic_order": "none"}, "notes_on_the_results": {"notes": ["The remaining notes are on the crystal's structure and ground state.", "The crystal lies 11 meV per atom above another structure of this formula, a measured one (COD 1528256) in space group Pnnm.", "In r²SCAN, a gap as narrow as this crystal's is often half the real one, or less."]}, "run_times": {"this_property": ["Our DFT code, r²SCAN single point with density of states (12 atoms, 5×5×5 k-mesh, 9×9×9 k-mesh for the density of states): 17 s on 16 vCPUs (AMD EPYC)."]}}